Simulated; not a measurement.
{"formula": "ZnCr2O7", "space_group": "P2_1", "property": "spin–orbit splittings at the band edges", "method": {"name": "r²SCAN with spin–orbit coupling", "program": "dft", "known_error": "In our tests on 11 semiconductors with no atom heavier than tellurium, r²SCAN's split-off energies were typically 5% under the measured ones (in Carrier and Wei, arXiv:cond-mat/0403409), while its gaps are usually too narrow, and its spin splittings have had only one test against measurement (Sakano et al., arXiv:1205.3005)."}, "notes": ["The bands, and so the gap, were made self-consistent with spin–orbit coupling, with no atom moved.", "Coordinates of k are in the reciprocal axes of the conventional cell.", "The remaining notes are on the crystal's structure and ground state.", "In a chromate or an alkali metal's vanadate, the gap in r²SCAN can be too wide, as four were by 15 to 23% in our tests."], "caution": "The crystal's structure or ground state is in some doubt; see the notes after the results.", "structure": {"cell": {"a": 6.043, "b": 7.591, "c": 7.346, "beta": 105.21}, "sites": [["Zn", "2a", 0.0125, 0, 0.1474], ["Cr", "2a", 0.0626, 0.4413, 0.3099], ["Cr", "2a", 0.4406, 0.4923, 0.7054], ["O", "2a", 0.031, 0.5571, 0.1162], ["O", "2a", 0.2549, 0.3974, 0.8019], ["O", "2a", 0.1211, 0.9985, 0.585], ["O", "2a", 0.0354, 0.2328, 0.2599], ["O", "2a", 0.3354, 0.4805, 0.46], ["O", "2a", 0.4687, 0.6909, 0.7633], ["O", "2a", 0.3096, 0.893, 0.2301]], "relaxed_in": "r²SCAN", "starting_structure": "a calculated one from the Materials Project"}, "values": {"r²SCAN_gap_without_the_coupling_eV": 2.69, "r²SCAN_gap_with_the_coupling_eV": 2.69, "valence_top_at": "zone-boundary point k = (0.5, 0, −0.5)", "conduction_bottom_at": "near k = (0.08, 0, 0.33)", "valence_spin_splitting_meV": 0, "valence_spin_splitting_coefficient_α_eV_Å": "under 0.05", "conduction_spin_splitting_meV": 3}, "ground_state": {"method": "r²SCAN", "program": "dft", "energy_above_hull_meV_per_atom": 52, "magnetic_order": "none"}, "notes_on_the_results": {"notes": ["Without the coupling, neither edge is a threefold level that lies clear of the other bands, so no split-off energy is given.", "Spins at the valence edge: the band's two branches lie within 1 meV of each other. Near the zone-boundary point k = (0.5, 0, −0.5) they have no splitting that is linear in k, or one with a coefficient under 0.05 eV Å. The fit gives about 0.010, which is too small to be resolved here.", "Spins at the conduction edge: the band's two branches lie 3.1 meV apart. The edge lies 0.151 Å⁻¹ from the zone-boundary point k = (0, 0, 0.5), where time reversal makes them meet, and 4.9 meV lower than the band there. That is more than the splitting, so the edge has been moved by something else, and no linear coefficient describes it.", "The remaining notes are on the crystal's structure and ground state.", "The crystal's relaxation moved far from the starting structure."]}, "run_times": {"this_property": ["r²SCAN+SOC single point with band energies (20 atoms, 36 k-points, with a search for the band edges over many further k-points): 69 s on 16 vCPUs (AMD EPYC)."]}}